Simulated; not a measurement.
{"formula": "CaBi4S7", "space_group": "Cm", "property": "Seebeck coefficient against doping and temperature", "of": {"carriers": "holes"}, "method": {"name": "Boltzmann equation at a constant relaxation time, on HSE06's bands with spin–orbit coupling, as our own script fitted them to its levels and r²SCAN's", "program": "The DFT code and BoltzTraP2 26.3.1", "known_error": "In our tests on 16 doped crystals with gaps under 1 eV in r²SCAN, it missed 66 measured coefficients by 20 μV/K in the median, and nine in ten by under 70. Our checks add no k-points between the lines that a note describes, so a value can occasionally be off by several times what they show, above all where many bands cross near an edge, as in a supercell."}, "notes": ["Each mass is that of one parabolic band with as many holes and the same conductivity or Seebeck coefficient. Those are of the holes alone, and count the undoped crystal's own among them.", "The values without an axis are for grains of all orientations side by side. In so low a symmetry the axes are the conductivity's principal ones, which are found anew at each doping and temperature.", "While one sign of carrier conducts, the coefficient depends on how the relaxation time changes with energy, and not on its length. The second set of values has scattering in proportion to the density of states, which in doped crystals missed measurements by more, nearly always falling short, and sometimes had the wrong sign.", "The highest power factor is sought among the dopings of 10¹⁷ to 10²¹ per cm³ that give the coefficient the carriers' own sign, and leave the Fermi level within 0.5 eV of the gap.", "Doping only moves the Fermi level in the static crystal's bands, which is crude at 10²¹ per cm³. Phonon drag and polarons are left out, and whether the crystal can be so doped or so heated isn't calculated.", "The remaining notes are on the crystal's structure and ground state.", "Without spin–orbit coupling, the gap in r²SCAN+rVV10 of a compound of Pb, Bi or Po can be far wider than the real one, as it is in PbTe and Bi₂Te₃.", "With spin–orbit coupling a gap in r²SCAN+rVV10 is usually too narrow, so it needn't be nearer the real one than the gap without."], "caution": "Some of these results are doubtful; see the notes after them.", "structure": {"cell": {"a": 13.419, "b": 3.987, "c": 11.855, "beta": 104.1}, "sites": [["Ca", "2a", 0, 0, 0], ["Bi", "2a", 0.1259, 0, 0.4453], ["Bi", "2a", 0.2505, 0, 0.8616], ["Bi", "2a", 0.425, 0, 0.5844], ["Bi", "2a", 0.767, 0, 0.1867], ["S", "2a", 0.0703, 0, 0.656], ["S", "2a", 0.1399, 0, 0.2152], ["S", "2a", 0.3804, 0, 0.072], ["S", "2a", 0.4801, 0, 0.3836], ["S", "2a", 0.6421, 0, 0.9705], ["S", "2a", 0.7868, 0, 0.4591], ["S", "2a", 0.8569, 0, 0.7868]], "relaxed_in": "r²SCAN+rVV10", "starting_structure": "a calculated one from the Alexandria database"}, "values": {"net_doping_per_cm3": [1e+18, 1e+19, 1e+20, 1e+21], "seebeck_coefficient_microvolt_per_K": {"300 K": [420, 238, 141, 69], "600 K": [613, 418, 246, 100], "900 K": [591, 494, 303, 127]}, "seebeck_coefficient_with_scattering_by_density_of_states_microvolt_per_K": {"300 K": [331, 144, 5, 4], "600 K": [466, 270, 94, 8], "900 K": [298, 356, 170, 35]}, "seebeck_coefficient_by_axis_microvolt_per_K": {"best conducting": {"300 K": [428, 248, 151, 69], "600 K": [620, 426, 251, 94], "900 K": [608, 492, 300, 116]}, "second": {"300 K": [417, 236, 143, 73], "600 K": [618, 424, 253, 111], "900 K": [546, 505, 315, 142]}, "third": {"300 K": [410, 227, 117, 61], "600 K": [587, 392, 222, 91], "900 K": [655, 476, 286, 120]}}, "conductivity_over_relaxation_time_1e18_per_ohm_m_s": {"300 K": [0.05, 0.48, 3.6, 21], "600 K": [0.029, 0.29, 2.6, 17], "900 K": [0.021, 0.2, 1.9, 14]}, "conductivity_over_relaxation_time_by_axis_1e18_per_ohm_m_s": {"best conducting": {"300 K": [0.06, 0.57, 4.6, 30], "600 K": [0.038, 0.37, 3.4, 23], "900 K": [0.028, 0.26, 2.4, 18]}, "second": {"300 K": [0.056, 0.52, 3.8, 24], "600 K": [0.032, 0.32, 2.8, 20], "900 K": [0.026, 0.23, 2.2, 17]}, "third": {"300 K": [0.036, 0.33, 2.2, 9.9], "600 K": [0.018, 0.17, 1.4, 8.0], "900 K": [0.011, 0.11, 0.98, 6.6]}}, "undoped_seebeck_coefficient_microvolt_per_K": {"600 K": -392, "900 K": -331}, "undoped_seebeck_coefficient_with_scattering_by_density_of_states_microvolt_per_K": {"600 K": -646, "900 K": -526}, "undoped_seebeck_coefficient_by_axis_microvolt_per_K": {"best conducting": {"600 K": -582, "900 K": -449}, "second": {"600 K": -335, "900 K": -276}, "third": {"600 K": 655, "900 K": 466}}, "undoped_conductivity_over_relaxation_time_1e18_per_ohm_m_s": {"600 K": 0.00024, "900 K": 0.013}, "undoped_conductivity_over_relaxation_time_by_axis_1e18_per_ohm_m_s": {"best conducting": {"600 K": 0.00039, "900 K": 0.021}, "second": {"600 K": 0.00029, "900 K": 0.014}, "third": {"600 K": 5.4e-05, "900 K": 0.0022}}, "undoped_carriers_of_each_sign_per_cm3": {"600 K": 2300000000000000.0, "900 K": 1.5e+17}, "fermi_level_below_the_valence_band_top_eV": {"300 K": [-0.06, 0.01, 0.1, 0.22], "600 K": [-0.21, -0.09, 0.04, 0.2], "900 K": [-0.41, -0.23, -0.05, 0.17]}, "conductivity_mass_in_electron_masses": {"300 K": [0.56, 0.59, 0.79, 1.3], "600 K": [0.96, 0.98, 1.1, 1.7], "900 K": [1.4, 1.4, 1.5, 2.0]}, "seebeck_mass_in_electron_masses": {"300 K": [0.57, 0.62, 1.2, 2.4], "600 K": [1.3, 1.3, 1.5, 1.8], "900 K": [1.6, 1.6, 1.6, 1.6]}, "highest_power_factor_over_relaxation_time_1e10_W_per_m_K2_s": {"300 K": 13, "600 K": 22, "900 K": 26}, "doping_at_that_power_factor_per_cm3": {"300 K": 5e+20, "600 K": 4e+20, "900 K": 5e+20}, "seebeck_coefficient_at_that_power_factor_microvolt_per_K": {"300 K": 100, "600 K": 156, "900 K": 179}, "gap_of_these_bands_eV": 1.0}, "ground_state": {"method": "r²SCAN+rVV10", "program": "dft", "energy_above_hull_meV_per_atom": 24, "magnetic_order": "none"}, "notes_on_the_results": {"notes": ["The bands are r²SCAN's, corrected by a fit to HSE06's own levels at 39 k-points. Near the edges the fit misses a point that is left out of it by about 5 meV, on average.", "The bands have a gap of 1.00 eV, against a gap of 0.72 eV in r²SCAN with spin–orbit coupling.", "Within 0.3 eV of their top, the valence bands have maxima at the zone-boundary point k = (1, 0, −0.5) (one valley), at a point near k = (0.01, 0.24, −0.5) (2 valleys, 0.11 eV lower), at a point near k = (0.99, 0.24, 0) (2 valleys, in one spin–orbit branch, 0.20 eV lower) and at a point near k = (0.99, 0.24, 0) (2 valleys, in one spin–orbit branch, 0.21 eV lower). Here k is in the reciprocal axes of the conventional cell. Valleys with a barrier of under 15 meV between them count as one. Where the coupling parts the spins, a valley that is named for a point may lie beside it. Where two bands cross, the interpolation can make the crossing look like a valley.", "The sums count the calculated bands' states within 1.2 eV of the band edges, with BoltzTraP2's limit on the Fermi function's argument (fd._FD_XMAX) set to 60. For the second set, our script finds the mean squared velocity at each energy in bins of 0.005 meV, on up to eight randomly shifted k-meshes.", "BoltzTraP2 interpolated the bands from 1,186 k-points that symmetry leaves distinct, and misses further points near the edges by about 1 meV. The crystal's lattice planes lie up to 11.5 Å apart, so each k-point near a band edge was put on a line of 16 across the zone, at right angles to those planes. As a check, the sums were repeated with lines of half as many, and with a Fourier series that is smoother from one line to the next, each time with other random shifts. That changes the given tables of Seebeck coefficients and conductivities by 2% or less, with a coefficient's size taken as at least 86 μV/K and at most 500.", "The undoped crystal's own electrons and holes change the coefficient by 10 μV/K or more up to 10¹⁸ per cm³ at 900 K, and the second set's often at heavier doping and lower temperature too. Those values hang on the gap, and on giving electrons and holes the same relaxation time.", "The undoped values hang on the gap, and the coefficient above all on the assumption that electrons and holes have the same relaxation time. At 600 K they hold only for a perfect crystal, since a real one's defects can outnumber so few carriers. At 300 K so few carriers cross the gap that they aren't given."]}, "run_times": {"this_property": ["r²SCAN single point, 2 runs (12 atoms): 11 s (36 k-points) and 22 s (150 k-points) on 4 vCPUs (AMD EPYC).", "r²SCAN single point with band energies (12 atoms, 36 k-points, bands at 79 k-points): 13 s on 16 vCPUs (AMD EPYC).", "r²SCAN single point with band energies, 2 runs (12 atoms, 36 k-points): 17 s (bands at 21 k-points) and 18 s (bands at 10 k-points) on 4 vCPUs (AMD EPYC).", "r²SCAN+SOC single point with band energies, 8 runs (12 atoms, 36 k-points): from 8 s (bands at 9 k-points) to 66 s (bands at 72 k-points) on 16 vCPUs, summing to 3.8 min.", "Gaussian-process model of a hybrid's correction to the bands, 3 runs: 1 to 2 s each on 4 vCPUs (AMD EPYC), summing to 5 s.", "HSE06+SOC single point with band energies, 3 runs (12 atoms, 25 k-points, light settings): from 3.6 min (bands at 12 k-points) to 4.6 min (bands at 9 k-points) on 16 vCPUs (Intel Xeon), summing to 12 min.", "r²SCAN+SOC single point with band energies, 7 runs (12 atoms, 36 k-points): from 2.4 min to 3.7 min (both of those: bands at 125 k-points) on 16 vCPUs (Intel Xeon), summing to 19 min.", "BoltzTraP2, band interpolation and Boltzmann transport, 3 runs (12 atoms, 14 bands): from 36 s (638 irreducible k-points) to 75 s (1,186 irreducible k-points) on 4 vCPUs, summing to 3.1 min.", "BoltzTraP2, band interpolation and search for valleys (12 atoms, 14 bands, 316 irreducible k-points): 9 s on 4 vCPUs (Intel Xeon).", "Together these used 9.9 vCPU-hours."]}}